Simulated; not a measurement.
{"formula": "CuHg2AlSe4", "space_group": "I-4", "property": "vacancy", "of": {"defect": "Al vacancy", "ends_as": "Cu on Al's site beside a vacancy of Cu", "charge": 0}, "method": {"name": "r²SCAN+rVV10 supercell, relaxed in a fixed cell", "program": "dft", "known_error": "In 25 pure metals the vacancy's energy was 0.3 eV from the measured one on average and up to 1.1 eV off, and five vacancies other than O's in compounds with a gap were 0.2 to 1.1 eV too low; no alloy or metallic compound was checked, and of magnetic compounds only two oxides, whose O vacancies were 0.3 and 0.9 eV too high."}, "notes": ["It is in a supercell of 64 atoms that repeats every 11.8 Å.", "In the compound the chemical potential of Al is at most its element's, and wherever it is lower, the vacancy costs less by as much.", "This functional tends to spread holes that may really be localised, with a distortion and a deep level, and no starting structure was made to localise a single one.", "Only the neutral defect was calculated, though in a crystal with a gap a charged one may cost less.", "The values leave out spin–orbit coupling.", "The remaining notes are on the crystal's structure and ground state.", "r²SCAN+rVV10 puts Cu's and Ag's filled d levels too high, so such a compound's gap is typically 0.6 to 1.1 eV too narrow, and can close."], "structure": {"cell": {"a": 5.887, "c": 11.466}, "sites": [["Cu", "2a", 0, 0, 0], ["Hg", "2b", 0, 0, 0.5], ["Hg", "2c", 0, 0.5, 0.25], ["Al", "2d", 0, 0.5, 0.75], ["Se", "8g", 0.21, 0.2506, 0.8758]], "relaxed_in": "r²SCAN+rVV10", "starting_structure": "a calculated one from the Alexandria database"}, "values": {"formation_energy_with_its_atom_put_in_its_element_eV": 2.95, "the_same_with_no_atom_moved_eV": 4.29, "element_as": "fcc Al (space group Fm-3m)", "change_of_net_moment_muB": null}, "ground_state": {"method": "r²SCAN+rVV10", "program": "dft", "energy_above_hull_meV_per_atom": 7, "magnetic_order": "none"}, "notes_on_the_results": {"notes": ["Relaxing moves the nearest atoms: 4 Se by 0.02 Å inwards on average. One Cu atom moves into the empty site and leaves its own, so the defect is an antisite beside a vacancy of Cu. The distances that shorten by 0.4 Å or more, to under 3.6 Å, are 1 Cu–Se from 6.18 to 2.38 Å and 2 Cu–Se from 4.83 to 2.39 Å.", "It has a moment of 1.63 μB. This cell's electrons don't divide between the spins in whole numbers, as a lone defect's would, so its moment is unsure. The crystal's gap in r²SCAN+rVV10 is 0.15 eV, and the vacancy leaves 3.0 holes in the valence band or near it. Electrons or holes crowd the band of so small a cell, and an estimate of that, 0.33 eV, has been taken off the energy. Even so, the vacancy's energy can lie 0.5 eV from a lone one's.", "A learned potential (PET-OMat) gave DFT its first guess, and found no other low minimum by pushing the atoms around this vacancy. Three further starting structures for DFT had a new bond between two of the vacancy's anions, or one anion moved into the empty site. Those gave no clearly lower form. The potential also relaxed nearby atoms of other elements into the empty site. Only its lowest result was a further starting structure for DFT, with one Cu moved in from 4.1 Å away. That led to the lowest form. No run began with a new bond between the anions around the site that the Cu left, which might lower the form with the moved Cu. A form with the site still empty could persist behind a barrier, which wasn't calculated. Such a search can miss a still lower form. Also relaxed: the same site from its first guess, 0.38 eV higher (its largest move is Hg's 0.26 Å); the same site from a starting structure with bonded anions, 1.18 eV higher (its largest move is Se's 0.67 Å and its shortest new contact is Se–Se at 2.52 Å); the same site from a starting structure with bonded anions, 1.27 eV higher (its largest move is Se's 0.95 Å and its shortest new contact is Se–Se at 2.47 Å). Part of that comparison is only on the relaxation's coarser k-points."]}, "run_times": {"this_property": ["The learned potential PET-OMat, relaxations of a supercell with a vacancy (63 atoms, 1 defect position): 45 s on 16 vCPUs (AMD EPYC).", "r²SCAN+rVV10 relaxation in a fixed cell, 4 runs (63 atoms, 9 k-points): from 54 s (5 steps) to 3.0 min (13 steps) on 16 vCPUs (AMD EPYC), summing to 7.3 min.", "r²SCAN+rVV10 single point, 10 runs (63 atoms): from 30 s (9 k-points) to 4.0 min (9 k-points, spin-polarised) on 16 vCPUs (AMD EPYC), summing to 19 min.", "r²SCAN+rVV10 single point (8 atoms, 72 k-points): 9 s on 4 vCPUs (AMD EPYC).", "r²SCAN+rVV10 relaxation in a fixed cell, 3 runs (9 k-points): from 2.7 min (63 atoms, spin-polarised, 4 steps) to 3.2 min (63 atoms, 4 steps) on 16 vCPUs (Intel Xeon), summing to 9.0 min.", "r²SCAN+rVV10 single point, 4 runs (63 atoms, spin-polarised): from 2.5 min (9 k-points) to 6.6 min (32 k-points) on 16 vCPUs (Intel Xeon), summing to 16 min.", "r²SCAN+rVV10 single point, 2 runs (63 atoms, 9 k-points, spin-polarised): 3.5 to 7.3 min each on 4 vCPUs (Intel Xeon).", "Together these used 15 vCPU-hours.", "Its runs, timed or not, include those on the perfect crystal, but not any shared ones behind its element's energy.", "Besides those, the learned potential PET-OMat, relaxations with an atom of another element moved into the empty site: 3 min on 16 vCPUs (Intel Xeon), for 64 vacancies at once."]}}